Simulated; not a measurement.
{"material": "amorphous SiO₂/largely crystalline HfO₂ with an oxide layer of 75% Al and 25% Sn", "family": "dipole layers between amorphous silica and largely crystalline hafnia", "design": {"dopant": "Sn", "codopant": "Al", "share": 75}, "added_cations_1e14_per_cm2": {"Al": 5.44, "Sn": 1.81}, "method": "Learned potentials made this structure. NEP89 quenched the two films, and PET-MAD relaxed them, and then, with every mass set to 25 u, melted the middle of the stack at 5000 K, held it at 3200 K for 4.5 ps, cooled it to 1400 K in 9 ps and then to 100 K, and relaxed it. r²SCAN at 500 eV (PAW, Γ point, dipole correction) then relaxed it for up to 12 steps, towards 0.12 eV/Å. Atoms tagged 0 stayed where the potentials put them, and those tagged 2 moved as one body. The undoped stacks' and crystalline oxides' values were calculated beforehand in the DFT code, with the same PAW files. A threshold shift is the vacuum step of a blank, which is the same stack with a layer of HfO₂, less this stack's.", "check_against_measurements": "This method missed its check: for six elements, differences between mean shifts were 0.32 V off, where 0.25 was allowed and predicting no change gives 0.44. That supports a large change's direction, and not its size. The other quantities are unchecked. Measured with Al alone, in other stacks: +40 mV for each 10¹⁴/cm² (Suarez-Segovia et al., IEEE Electron Device Letters), and +0.12 V for 0.56 nm of its oxide (Zheng et al., IEEE Transactions on Electron Devices, 2022). No measured shift was compared for Sn.", "limits": "There is no silicon channel, gate metal or fixed charge, and the layer was put at the interface by hand. The potentials have no explicit long-range electrostatics. PET-MAD's energies favour large dipoles more than r²SCAN's do, so it probably exaggerates differences between layers. The slab's free faces can set its gap. The melt's height is fixed by an assumed volume for each oxide, which the added thickness mostly repeats.", "note": "This is one small glass. Its step scatters from glass to glass by 0.6 to 1.2 V, depending on the layer, so only the mean of many is a prediction. A state's shares are as the DFT code divides it among the atoms, and another division would give other shares.", "zero_of_the_shifts": "The blank only adds HfO₂ to HfO₂, which should shift nothing, yet its vacuum step lies 0.26 ± 0.05 V from that of the stack with no layer, for an unknown cause. So the zero of these shifts is unsure by about that much, and those from the blank were mostly more negative than the measured ones. This layer's mean shift is negative from the blank and positive from the stack with no layer, so the calculation doesn't show which way it moves a threshold.", "threshold_shift_of_all_cells_V": {"mean": -0.05, "standard_error": 0.076, "cells": 117, "mean_from_the_stack_with_no_layer": 0.253}, "r2SCAN": {"vacuum_step_hafnia_less_silica_eV": -0.691, "slab_gap_eV": 3.135, "highest_filled_state_shares": {"Si": 0.0, "O": 0.95, "Hf": 0.05, "Al": 0.0, "Sn": 0.0}, "lowest_empty_state_shares": {"Si": 0.03, "O": 0.6, "Hf": 0.04, "Al": 0.03, "Sn": 0.3}, "threshold_shift_V": -0.27, "largest_force_left_eV_per_angstrom": 0.115, "dopants": {"Al": {"effective_coordination_number": 4.18, "oxygen_bond_angstrom": 1.793, "share_of_its_oxygens_on_Si": 0.35, "share_of_its_oxygens_on_Hf": 0.6}, "Sn": {"effective_coordination_number": 4.7, "oxygen_bond_angstrom": 2.011, "share_of_its_oxygens_on_Si": 0.4, "share_of_its_oxygens_on_Hf": 0.4}}, "Si_O_Si_bridges": 42, "oxygens_on_one_Si": 12, "O_O_bonds": 0}, "structure_from_the_learned_potentials": {"cell_angstrom": [10.5, 10.5, 29.0], "elements": "Si O Si O O Si Si O Si O O O O Si O Si O O O O Si O Si O O Si Si Si O O O O Si O O Si O O O Si O O O Si O Si O O O O O O O Si Si O O O O O O O Si Si Si O Si O O Si O O Hf Hf Hf Hf Hf O O O Hf Hf O Hf Hf O O O O O O Hf O O O O O O Hf Hf O Hf O O O O O O Hf O O O Hf O Hf O Hf Hf O O O O O Hf O Hf O O O O O Hf Hf O Hf Hf O O O O O O O O Al O Al Sn O O O O Al Al O O O Al O O O Al O Sn O", "tags": "111100101001000000000101111000010101001010100010101100110001111111110011222122222111221121121212111112121112121222121121221212121221122121112122111111111111111111111", "positions_angstrom": [[7.123, 4.762, 9.294], [6.001, 1.966, 11.422], [0.479, 1.516, 11.573], [10.124, 8.816, 10.108], [0.617, 8.298, 5.878], [5.634, 7.336, 8.559], [4.956, 3.024, 10.821], [6.863, 6.361, 9.009], [10.225, 7.683, 11.25], [8.092, 10.269, 7.955], [0.619, 5.64, 6.014], [4.756, 7.826, 9.834], [3.835, 1.949, 5.388], [0.667, 4.243, 6.844], [4.625, 6.351, 7.733], [8.202, 0.136, 6.36], [4.425, 3.103, 7.63], [7.179, 9.641, 5.548], [0.771, 4.534, 8.443], [8.822, 2.155, 8.589], [4.677, 1.736, 8.468], [5.75, 4.169, 9.986], [8.435, 2.931, 7.222], [2.296, 8.817, 9.953], [5.894, 7.231, 15.742], [3.239, 2.372, 12.91], [2.287, 7.98, 13.096], [1.352, 7.004, 6.474], [7.817, 1.752, 6.237], [5.42, 7.312, 5.387], [9.778, 3.491, 6.522], [0.917, 8.236, 12.248], [3.579, 0.453, 6.031], [8.137, 2.707, 12.402], [2.006, 3.444, 6.412], [3.257, 7.555, 10.4], [9.753, 10.49, 5.88], [1.272, 7.04, 8.108], [9.231, 6.587, 15.447], [5.799, 8.831, 5.953], [3.354, 7.415, 12.028], [2.869, 7.014, 5.926], [1.846, 1.855, 12.354], [7.788, 0.97, 9.003], [6.238, 1.427, 8.792], [0.658, 9.84, 6.376], [8.292, 4.531, 10.447], [2.009, 0.063, 5.821], [0.096, 6.294, 10.448], [0.725, 9.852, 7.985], [8.068, 0.623, 10.534], [7.312, 0.32, 13.006], [3.978, 0.544, 7.609], [3.627, 3.347, 6.234], [9.09, 3.865, 11.764], [0.881, 0.623, 10.27], [5.976, 8.555, 7.546], [4.214, 4.76, 5.635], [7.401, 4.099, 7.745], [2.895, 3.102, 14.344], [9.069, 7.595, 12.389], [3.994, 2.099, 9.882], [5.173, 5.834, 15.962], [1.169, 5.91, 9.262], [7.434, 1.388, 11.804], [3.985, 3.536, 12.015], [0.924, 9.659, 9.574], [5.843, 4.47, 15.36], [4.566, 9.791, 5.47], [4.319, 6.324, 6.13], [10.004, 0.673, 12.561], [2.639, 6.097, 9.945], [6.902, 4.384, 22.082], [9.489, 2.63, 23.18], [4.239, 9.633, 23.173], [9.176, 0.495, 14.368], [9.491, 9.63, 23.178], [8.342, 0.884, 23.606], [5.493, 6.131, 21.597], [2.771, 6.133, 21.792], [1.655, 4.384, 22.084], [5.64, 6.109, 19.434], [3.669, 6.725, 19.288], [0.17, 2.561, 19.53], [9.488, 6.129, 23.179], [5.533, 4.386, 23.556], [9.022, 8.795, 18.232], [3.685, 9.527, 18.957], [0.283, 7.886, 23.546], [2.451, 0.818, 16.046], [1.153, 2.224, 17.789], [1.656, 7.884, 22.076], [3.063, 3.674, 16.868], [8.341, 4.384, 23.608], [10.265, 1.919, 15.123], [0.282, 4.379, 23.554], [0.38, 9.608, 14.888], [8.382, 4.077, 15.997], [2.405, 8.006, 18.361], [1.399, 2.624, 15.84], [6.615, 0.866, 19.956], [6.904, 7.878, 22.078], [1.912, 6.296, 17.297], [2.768, 2.636, 21.796], [7.562, 1.513, 15.188], [1.66, 4.132, 19.88], [4.235, 1.16, 13.144], [0.244, 2.626, 21.598], [2.903, 4.844, 18.557], [8.023, 6.129, 21.786], [4.95, 5.568, 17.529], [5.49, 2.642, 21.597], [6.906, 0.883, 22.078], [2.768, 9.634, 21.785], [7.872, 8.095, 16.862], [5.532, 0.885, 23.545], [5.601, 9.723, 19.42], [2.584, 0.727, 18.182], [8.342, 7.876, 23.606], [9.493, 0.975, 19.439], [8.018, 2.635, 21.791], [3.092, 7.887, 23.603], [1.568, 0.863, 19.94], [4.239, 2.635, 23.182], [1.207, 8.078, 19.911], [1.653, 0.883, 22.078], [6.386, 7.94, 19.941], [3.092, 0.882, 23.604], [10.35, 2.987, 11.188], [0.241, 9.634, 21.592], [5.533, 7.884, 23.549], [8.086, 4.548, 18.016], [5.696, 2.654, 19.437], [3.092, 4.387, 23.613], [4.24, 6.134, 23.182], [10.371, 9.703, 19.426], [5.491, 9.629, 21.59], [4.45, 4.239, 19.638], [5.385, 9.561, 14.779], [6.94, 4.475, 19.845], [0.248, 6.129, 21.599], [4.378, 1.474, 18.608], [0.282, 0.878, 23.552], [8.015, 9.631, 21.796], [1.97, 5.87, 15.577], [2.81, 9.269, 13.818], [6.888, 2.977, 15.93], [9.916, 7.961, 14.187], [6.139, 9.139, 17.475], [9.415, 4.753, 13.089], [1.528, 7.012, 14.273], [7.412, 6.41, 17.962], [9.511, 4.877, 14.862], [4.972, 8.722, 16.145], [3.711, 5.594, 15.223], [1.204, 9.68, 17.863], [6.801, 2.992, 17.726], [4.171, 3.607, 15.47], [8.441, 9.132, 15.141], [3.226, 8.653, 16.425], [9.716, 4.117, 18.818], [2.14, 9.722, 15.352], [5.215, 2.191, 15.631], [5.781, 0.807, 14.295], [0.728, 4.59, 15.395]]}, "structure_after_r2SCAN": {"cell_angstrom": [10.5, 10.5, 29.0], "elements": "Si O Si O O Si Si O Si O O O O Si O Si O O O O Si O Si O O Si Si Si O O O O Si O O Si O O O Si O O O Si O Si O O O O O O O Si Si O O O O O O O Si Si Si O Si O O Si O O Hf Hf Hf Hf Hf O O O Hf Hf O Hf Hf O O O O O O Hf O O O O O O Hf Hf O Hf O O O O O O Hf O O O Hf O Hf O Hf Hf O O O O O Hf O Hf O O O O O Hf Hf O Hf Hf O O O O O O O O Al O Al Sn O O O O Al Al O O O Al O O O Al O Sn O", "tags": "111100101001000000000101111000010101001010100010101100110001111111110011222122222111221121121212111112121112121222121121221212121221122121112122111111111111111111111", "positions_angstrom": [[7.114, 4.759, 9.29], [6.016, 1.979, 11.42], [0.461, 1.484, 11.559], [10.119, 8.778, 10.081], [0.617, 8.298, 5.878], [5.634, 7.336, 8.559], [4.958, 3.016, 10.812], [6.863, 6.361, 9.009], [10.222, 7.659, 11.237], [8.092, 10.269, 7.955], [0.619, 5.64, 6.014], [4.76, 7.812, 9.84], [3.835, 1.949, 5.388], [0.667, 4.243, 6.844], [4.625, 6.351, 7.733], [8.202, 0.136, 6.36], [4.425, 3.103, 7.63], [7.179, 9.641, 5.548], [0.771, 4.534, 8.443], [8.822, 2.155, 8.589], [4.677, 1.736, 8.468], [5.742, 4.157, 9.963], [8.435, 2.931, 7.222], [2.296, 8.791, 9.939], [5.904, 7.198, 15.675], [3.226, 2.353, 12.872], [2.265, 7.955, 13.081], [1.352, 7.004, 6.474], [7.817, 1.752, 6.237], [5.42, 7.312, 5.387], [9.778, 3.491, 6.522], [0.911, 8.234, 12.219], [3.579, 0.453, 6.031], [8.149, 2.672, 12.406], [2.006, 3.444, 6.412], [3.26, 7.536, 10.398], [9.753, 10.49, 5.88], [1.272, 7.04, 8.108], [9.249, 6.53, 15.422], [5.799, 8.831, 5.953], [3.336, 7.382, 12.022], [2.869, 7.014, 5.926], [1.825, 1.862, 12.323], [7.788, 0.97, 9.003], [6.238, 1.427, 8.792], [0.658, 9.84, 6.376], [8.28, 4.512, 10.437], [2.009, 0.063, 5.821], [0.111, 6.27, 10.447], [0.725, 9.852, 7.985], [8.07, 0.605, 10.523], [7.295, 0.273, 12.968], [3.978, 0.544, 7.609], [3.627, 3.347, 6.234], [9.083, 3.835, 11.744], [0.878, 0.584, 10.27], [5.976, 8.555, 7.546], [4.214, 4.76, 5.635], [7.401, 4.099, 7.745], [2.89, 3.069, 14.306], [9.07, 7.56, 12.373], [3.999, 2.074, 9.883], [5.17, 5.808, 15.895], [1.18, 5.903, 9.257], [7.436, 1.363, 11.795], [3.977, 3.526, 11.992], [0.92, 9.628, 9.568], [5.839, 4.438, 15.308], [4.566, 9.791, 5.47], [4.319, 6.324, 6.13], [10.0, 0.639, 12.554], [2.654, 6.076, 9.928], [6.916, 4.333, 22.029], [9.504, 2.58, 23.128], [4.253, 9.582, 23.12], [9.161, 0.449, 14.359], [9.506, 9.58, 23.125], [8.357, 0.833, 23.553], [5.507, 6.081, 21.545], [2.786, 6.082, 21.74], [1.67, 4.333, 22.032], [5.649, 6.055, 19.383], [3.672, 6.652, 19.25], [0.19, 2.499, 19.477], [9.503, 6.079, 23.127], [5.548, 4.336, 23.504], [9.034, 8.725, 18.199], [3.695, 9.453, 18.909], [0.297, 7.835, 23.494], [2.469, 0.765, 15.999], [1.182, 2.172, 17.741], [1.67, 7.833, 22.024], [3.074, 3.624, 16.824], [8.356, 4.333, 23.556], [10.257, 1.856, 15.117], [0.296, 4.328, 23.502], [0.369, 9.539, 14.901], [8.372, 4.028, 15.943], [2.419, 7.938, 18.324], [1.405, 2.557, 15.804], [6.642, 0.811, 19.908], [6.919, 7.828, 22.026], [1.906, 6.242, 17.246], [2.783, 2.585, 21.744], [7.543, 1.464, 15.144], [1.679, 4.067, 19.832], [4.214, 1.126, 13.078], [0.258, 2.575, 21.546], [2.905, 4.788, 18.508], [8.038, 6.079, 21.734], [4.949, 5.562, 17.464], [5.504, 2.591, 21.544], [6.92, 0.833, 22.026], [2.783, 9.583, 21.732], [7.867, 8.032, 16.849], [5.546, 0.834, 23.493], [5.604, 9.684, 19.379], [2.607, 0.659, 18.14], [8.357, 7.826, 23.553], [9.523, 0.912, 19.363], [8.032, 2.584, 21.739], [3.106, 7.836, 23.551], [1.597, 0.817, 19.886], [4.254, 2.584, 23.13], [1.216, 8.016, 19.859], [1.667, 0.832, 22.026], [6.383, 7.893, 19.882], [3.106, 0.831, 23.552], [10.322, 2.942, 11.148], [0.255, 9.584, 21.54], [5.547, 7.833, 23.497], [8.089, 4.476, 17.976], [5.712, 2.588, 19.383], [3.106, 4.336, 23.561], [4.255, 6.083, 23.13], [10.387, 9.638, 19.377], [5.506, 9.578, 21.537], [4.468, 4.17, 19.55], [5.373, 9.525, 14.721], [6.954, 4.415, 19.788], [0.262, 6.078, 21.547], [4.416, 1.378, 18.561], [0.297, 0.828, 23.5], [8.029, 9.58, 21.744], [1.958, 5.815, 15.532], [2.782, 9.249, 13.794], [6.879, 2.936, 15.876], [9.889, 7.922, 14.178], [6.149, 9.095, 17.429], [9.428, 4.725, 13.058], [1.508, 6.975, 14.242], [7.435, 6.345, 17.912], [9.517, 4.824, 14.833], [4.99, 8.687, 16.096], [3.701, 5.559, 15.168], [1.22, 9.621, 17.808], [6.785, 2.942, 17.664], [4.166, 3.583, 15.422], [8.42, 9.075, 15.106], [3.245, 8.603, 16.384], [9.734, 4.042, 18.739], [2.135, 9.665, 15.344], [5.206, 2.162, 15.555], [5.757, 0.77, 14.235], [0.727, 4.529, 15.356]]}, "run_times": ["melt and quench of 2 cells with the learned potential PET-MAD, 64 runs (165 atoms): 2,051 to 6,573 s each on 4 vCPUs (AMD EPYC, Intel Xeon).", "r²SCAN relaxation, 127 runs (165 atoms): 98 to 1,062 s each on 16 vCPUs (AMD EPYC, Intel Xeon).", "HSE06 single point, 3 runs (165 atoms): 389 to 684 s each on 16 vCPUs (AMD EPYC)."]}